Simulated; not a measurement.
{"formula": "BaCeW2N6", "space_group": "Amm2", "property": "electric field gradients and quadrupole couplings", "method": {"name": "r²SCAN", "program": "dft", "known_error": "In our tests on 74 crystals, 83 quadrupole couplings of various elements lay typically 10% from the measured ones, and within 25% four times in five, though small ones can be far off."}, "notes": ["The gradients are for atoms at rest. Vzz is the tensor's principal value of largest size. A coupling is the size of eQVzz/h, for the isotope's tabulated quadrupole moment Q (Stone, IAEA, INDC(NDS)-0833, 2021). A site's number counts its element's sites in the structure's order.", "Spin–orbit coupling is left out, which can move the gradients at and beside Ce and W. In our tests it moved some heavy elements' by next to nothing, and Bi's in Bi₂Se₃ by over half.", "We haven't compared a gradient at W with measurement, so the known error doesn't cover it."], "caution": "Some of these results are doubtful; see the notes after them.", "structure": {"cell": {"a": 3.825, "b": 7.816, "c": 9.408}, "sites": [["Ba", "2a", 0, 0, 0], ["Ce", "2a", 0, 0, 0.4274], ["W", "4e", 0.5, 0.2327, 0.7317], ["N", "2b", 0.5, 0, 0.2718], ["N", "2b", 0.5, 0, 0.7959], ["N", "4d", 0, 0.2401, 0.2873], ["N", "4e", 0.5, 0.2086, 0.5432]], "relaxed_in": "r²SCAN", "starting_structure": "a calculated one, made by putting other elements into a structure from the Materials Project or the Crystallography Open Database and relaxing it with the learned potential PET-OMat"}, "values": {"sites": {"Ba": {"Vzz_1e21_V_per_m2": 2.28, "asymmetry": 0.92, "isotope": "137Ba", "quadrupole_coupling_size_MHz": 13.0, "highest_NQR_line_MHz": 7.35}, "Ce": {"Vzz_1e21_V_per_m2": null}, "W": {"Vzz_1e21_V_per_m2": 29.6, "asymmetry": 0.08}, "N1": {"Vzz_1e21_V_per_m2": 1.26, "asymmetry": 0.26, "Vzz_axis": "along b (towards a neighbouring W)", "isotope": "14N", "quadrupole_coupling_size_MHz": 0.623, "highest_NQR_line_MHz": 0.507}, "N2": {"Vzz_1e21_V_per_m2": 1.9, "asymmetry": 0.64, "Vzz_axis": "along a", "isotope": "14N", "quadrupole_coupling_size_MHz": 0.937, "highest_NQR_line_MHz": 0.852}, "N3": {"Vzz_1e21_V_per_m2": -1.49, "asymmetry": 0.06, "Vzz_axis": "at 74° to its shortest bond (to W)", "isotope": "14N", "quadrupole_coupling_size_MHz": 0.736, "highest_NQR_line_MHz": 0.562}, "N4": {"Vzz_1e21_V_per_m2": -2.34, "asymmetry": 0.2, "Vzz_axis": "towards a neighbouring W", "isotope": "14N", "quadrupole_coupling_size_MHz": 1.16, "highest_NQR_line_MHz": 0.924}}}, "ground_state": {"method": "r²SCAN", "program": "dft", "energy_above_hull_meV_per_atom": 0, "magnetic_order": "none"}, "notes_on_the_results": {"notes": ["In 10²¹ V/m², Vzz comes out as +12.0 (asymmetry 0.16) at Ce. That isn't given as a value, since the f shell may be partly filled, and this calculation can't be relied on for which of its orbitals are filled.", "By Löwdin's projections, N2's p orbital along the axis of Vzz holds 1.33 electrons, and the two across it 1.41 each on average; N3's p orbital along the axis of Vzz holds 1.43 electrons, and the two across it 1.36 each on average; N4's p orbital along the axis of Vzz holds 1.36 electrons, and the two across it 1.34 each on average. These counts move charge from anions to cations, so they compare only between sites with like neighbours, and to about 0.03 electron. In our tests an imbalance of under 0.2 electron followed the gradient poorly.", "Where the asymmetry is near 1, Vzz's sign and axis say little.", "The remaining notes are on the crystal's structure and ground state.", "In r²SCAN, a gap as narrow as this crystal's is often half the real one, or less."]}, "run_times": {"this_property": ["r²SCAN single point with electric field gradients (10 atoms, 250 k-points): 37 s on 4 vCPUs (Intel Xeon).", "r²SCAN single point (10 atoms, 250 k-points): 32 s on 4 vCPUs (Intel Xeon).", "Together these used 4.6 vCPU-minutes."]}}